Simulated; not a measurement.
{"formula": "TaCoNi6", "space_group": "P4/mmm", "property": "electric field gradients and quadrupole couplings", "method": {"name": "r²SCAN", "program": "our DFT code", "known_error": "In our tests on 74 crystals, none a known magnet or with a U, 83 quadrupole couplings lay typically 10% from the measured ones, but small ones can be far off, and in four salts with nearly degenerate d orbitals Fe's Mössbauer splittings were mostly 1.6 to 3 times too large."}, "notes": ["The gradients are for atoms at rest. Vzz is the tensor's principal value of largest size. A coupling is the size of eQVzz/h, for the isotope's tabulated quadrupole moment Q (Stone, IAEA, INDC(NDS)-0833, 2021). A site's number counts its element's sites in the structure's order.", "Spin–orbit coupling is left out, which can move the gradients at and beside Ta. In our tests it moved some heavy elements' by next to nothing, and Bi's in Bi₂Se₃ by over half.", "The gradients are those of the magnetic state, whose order, uneven filling of the orbitals or slight distortion can give a site a gradient or an asymmetry that the structure's symmetry forbids. Where it makes a site's atoms differ, the largest is given. An NQR line leaves out the hyperfine field of that order, which would split it.", "The remaining notes are on the crystal's structure and ground state.", "r²SCAN puts the magnetic metals Cr, Fe and Co too low in energy beside many of their compounds, so one that has been made can seem unstable, most of all where that element is among its competing phases.", "r²SCAN can give a metal moments that are too large, or that the real one lacks, and can choose the wrong order."], "caution": "Some of these results are doubtful; see the notes after them.", "structure": {"cell": {"a": 5.067, "c": 3.539}, "sites": [["Ta", "1a", 0, 0, 0], ["Co", "1c", 0.5, 0.5, 0], ["Ni", "2f", 0, 0.5, 0], ["Ni", "4k", 0.2549, 0.2549, 0.5]], "relaxed_in": "r²SCAN", "starting_structure": "a calculated one from the Alexandria database"}, "values": {"sites": {"Ta": {"Vzz_1e21_V_per_m2": -6.46, "asymmetry": 0.11, "isotope": "181Ta", "quadrupole_coupling_size_MHz": 495, "highest_NQR_line_MHz": 106}, "Co": {"Vzz_1e21_V_per_m2": -3.98, "asymmetry": 0.24, "Vzz_axis": "along c", "isotope": "59Co", "quadrupole_coupling_size_MHz": 40.5, "highest_NQR_line_MHz": 8.62}, "Ni1": {"Vzz_1e21_V_per_m2": 4.87, "asymmetry": 0.3, "isotope": "61Ni", "quadrupole_coupling_size_MHz": 19.1, "highest_NQR_line_MHz": 9.67}, "Ni2": {"Vzz_1e21_V_per_m2": -2.53, "asymmetry": 0.01, "isotope": "61Ni", "quadrupole_coupling_size_MHz": 9.91, "highest_NQR_line_MHz": 4.96}}}, "ground_state": {"method": "r²SCAN", "program": "our DFT code", "energy_above_hull_meV_per_atom": 48, "magnetic_order": "antiferromagnetic"}, "notes_on_the_results": {"notes": ["By Löwdin's projections, Co's d orbitals hold 7.63 electrons, and dxy + dx²−y² − (dxz + dyz)/2 − dz² is −0.16, with z along the axis of Vzz. These counts move charge from anions to cations, so they compare only between sites with like neighbours, and to about 0.03 electron. A positive imbalance makes Vzz more positive, but uneven p orbitals, which aren't counted, often outweigh it.", "The gradient at Ni1 and Ni2 is less sure than the known error says. In our repeats of gradients over 0.3 × 10²¹ V/m² that passed our other checks, our DFT code's and VASP's sizes differed by over a quarter at 17 of 48 sites of Ni and 12 of 44 of Ir, against 4% of all others.", "At Ta, Ni1 and Ni2, a coarser mesh of k-points may change the gradient by up to a quarter, or by 0.04 × 10²¹ V/m² where it is small."]}, "run_times": {"this_property": ["Our DFT code, r²SCAN single point with electric field gradients, with its SCF unconverged, 4 runs (16 atoms, spin-polarised): from 5.5 min to 20 min (both of those: 512 k-points) on 16 vCPUs, summing to 50 min.", "Our DFT code, r²SCAN single point with electric field gradients, 2 runs (16 atoms, spin-polarised): 5.4 min (1,080 k-points) and 5.9 min (512 k-points) on 32 vCPUs.", "Our DFT code, r²SCAN single point, with its SCF unconverged (16 atoms, 512 k-points, spin-polarised): 8.2 min on 16 vCPUs (Intel Xeon).", "Our DFT code, r²SCAN single point (16 atoms, 512 k-points, spin-polarised): 6.1 min on 32 vCPUs (Intel Xeon).", "Together these used 25 vCPU-hours."]}}